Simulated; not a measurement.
{"formula": "RaSbO2Cl", "space_group": "Cmcm", "property": "refractive index and optical absorption", "method": {"name": "r²SCAN by independent particles, moved to HSE06's gap, without excitons, local fields, phonons or spin–orbit coupling", "program": "dft", "known_error": "In our tests on 54 crystals with direct gaps over 1.2 eV, it missed the refractive index measured below the gap by 3% on average, while Abbe numbers were about a quarter too high, and absorption near the edge was often only half the measured."}, "notes": ["If p, d or f levels of Sb form a band edge, spin–orbit coupling mixes them, which can brighten a weak or forbidden transition, though not one that parity forbids, and can shrink the spread between polarisations.", "The onsets share the error of HSE06's gap. In our tests on 31 oxides and halides of Zn, Cd, Ga, In, Ge, Sn or Sb, HSE06's gap was nearly always narrower than the measured one, by 0.55 eV on average.", "Coordinates of k are in the reciprocal axes of the conventional cell.", "The remaining notes are on the crystal's structure and ground state.", "Nearly all the compounds of Ra from which the hull is built are copies of like elements' compounds, so a missing competing phase is likelier than usual.", "The gap in r²SCAN is typically 20 to 30% too narrow, by our tests."], "values": {"refractive_index_at_long_wavelengths": 1.93, "electronic_permittivity": 3.73, "refractive_index_at_589_nm": 1.98, "refractive_index_at_589_nm_by_polarisation": {"along a": 1.98, "along b": 1.91, "along c": 2.03}, "birefringence_at_long_wavelengths": 0.113, "birefringence_at_589_nm": 0.122, "abbe_number": 30, "onset_of_direct_absorption_at_1_per_μm_eV": 4.52, "onset_above_band_gap_eV": 0.75, "onset_of_direct_absorption_at_10_per_μm_eV": 5.08, "direct_absorption_at_589_nm_per_μm": 0, "efficiency_of_an_ideal_solar_cell_0.5_μm_thick_by_direct_absorption_percent": 0.0}, "structure": {"cell": {"a": 5.993, "b": 13.448, "c": 5.574}, "sites": [["Ra", "4c", 0, 0.1295, 0.25], ["Sb", "4c", 0, 0.4345, 0.25], ["O", "8e", 0.2876, 0, 0], ["Cl", "4c", 0, 0.7482, 0.25]], "relaxed_in": "r²SCAN", "starting_structure": "a guess, made by putting other elements into another crystal's structure, with its cell estimated from like compounds, by learned potentials and a fit to DFT's volumes"}, "ground_state": {"method": "r²SCAN", "program": "dft", "energy_above_hull_meV_per_atom": 0, "magnetic_order": "none"}, "notes_on_the_results": {"notes": ["Every transition is moved up by 0.65 eV, which makes the least direct gap 3.77 eV, as in HSE06. That is also its band gap.", "The transition across r²SCAN's least direct gap, at a point near k = (0.39, 0, 0), is weak: its Kane energy 2|p|²/m is 0.02 eV, as a mean over polarisations (0.00 along a, 0.06 along b and 0.00 along c). The first transition at that point whose mean Kane energy is 1 eV or more lies 1.76 eV higher.", "Direct absorption that is under 1 per μm, but can still matter in a thick piece, begins at the least direct gap of 3.77 eV.", "Some polarisation reaches 1 per μm at 4.36 eV, and at 5.40 eV all of them do, a spread of 1.04 eV. By axis, it is first reached at 5.40 eV along a, 4.36 eV along b and 4.97 eV along c.", "Up to 11 eV, the mean ε₂, smoothed by 0.1 eV, has peaks of 4.5 at 6.1 eV, 4.2 at 7.0 eV and 4.4 at 9.6 eV."]}, "run_times": {"this_property": ["HSE06 single point with band energies (10 atoms, 32 k-points, bands at 4 k-points): 15 s on 16 vCPUs (Intel Xeon).", "r²SCAN single point with independent-particle optics, 2 runs (10 atoms, 96 k-points): 29 s (1 k-point for the optics, 30 empty bands) and 6.2 min (53 empty bands, k·p interpolation between the k-points) on 4 vCPUs (Intel Xeon).", "Together these used 31 vCPU-minutes."]}}